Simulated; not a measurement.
{"formula": "SrSc2O4", "space_group": "Pnma", "property": "point defect", "of": {"defect": "Fe on Sc's site", "site": ["Sc", "4c", 0.0697, 0.25, 0.39]}, "method": {"name": "r²SCAN supercell at one k-point, searched from several starting structures in PBEsol, relaxed in VASP, given its energies by single points in our DFT code, corrected for its size, and set against HSE06's band edges", "program": "VASP 6.6.1 for the supercells' structures, with our DFT code for their energies, our DFT code for the band edges and the permittivity, and pydefect 0.10.1 for the correction", "known_error": "Twenty-nine levels of Ti to Cu, nearly all in tetrahedral semiconductors, were 0.2 eV from measured ones on average, but both in gaps of over 3.5 eV were 0.8 too high; formation energies were 0.5 eV off for Schottky and Frenkel pairs, nearly all in halides, and a like calculation of neutral oxygen vacancies was 0.8 eV off. All those tests but the oxygen vacancies' had VASP's energies for the supercells, and not our DFT code's. The cells weren't relaxed again in our DFT code, which would usually change the energies only slightly. A capture's relaxation and emission peak are more sensitive to that."}, "notes": ["The remaining notes are on the crystal's structure and ground state.", "The gap in r²SCAN is typically 20 to 30% too narrow, by our tests."], "caution": "Some of these results are doubtful; see the notes after them.", "structure": {"cell": {"a": 9.696, "b": 3.186, "c": 11.295}, "sites": [["Sr", "4c", 0.2447, 0.25, 0.1537], ["Sc", "4c", 0.0697, 0.25, 0.39], ["Sc", "4c", 0.0787, 0.25, 0.8939], ["O", "4c", 0.0745, 0.25, 0.5737], ["O", "4c", 0.2925, 0.25, 0.8403], ["O", "4c", 0.3835, 0.25, 0.5205], ["O", "4c", 0.4782, 0.25, 0.2834]], "relaxed_in": "r²SCAN", "starting_structure": "a calculated one from the Alexandria database"}, "values": {"host_band_gap_eV": 5.15, "stable_charges": [2, 1, 0, -1], "further_charges_may_be_stable": true, "transition_levels": [{"charges": "+2/+1", "above_valence_band_eV": 1.14, "below_conduction_band_eV": 4.01}, {"charges": "+1/0", "above_valence_band_eV": 1.39, "below_conduction_band_eV": 3.76}, {"charges": "0/-1", "above_valence_band_eV": 3.35, "below_conduction_band_eV": 1.8}], "formation_energy_with_fermi_level_at_valence_band_top_eV": {"+2": -1.93, "+1": -0.79, "0": 0.6, "-1": 3.96, "-2": 9.12, "-3": 14.76}, "formation_energy_with_fermi_level_in_mid_gap_eV": 0.6, "growth_for_these_energies": {"favours_the_defect": "most", "chemical_potentials_from_elements_at_0_K_eV": {"Fe": 0.0, "Sc": -5.14}, "in_equilibrium_with": ["solid Sc₂O₃ from the Materials Project", "solid Sr₂Fe₂O₅"]}, "unpaired_electrons": {"+2": 3, "+1": 4, "0": 5, "-1": 4}, "capture_of_a_carrier": {"charge_before": -1, "captures": "hole", "zero_phonon_line_eV": 3.35, "relaxation_energy_eV": 0.98, "mean_phonon_energy_meV": 59, "huang_rhys_factor": 16.5, "classical_barrier_to_nonradiative_capture_eV": 1.43, "emission_peak_if_radiative_eV": 2.37, "emission_width_at_300_K_eV": 0.63}}, "ground_state": {"method": "r²SCAN", "program": "our DFT code", "energy_above_hull_meV_per_atom": 0, "magnetic_order": "none"}, "notes_on_the_results": {"notes": ["Charges from +3 to −3 were calculated, in a supercell of 84 atoms whose images lie 9.6 Å apart. There, at one mean-value k-point, away from Γ, VASP relaxed 41 defect structures with PBEsol, and then, with r²SCAN, the best at each charge that the defect held. A relaxation stops, often at its first step in the second functional, once it is predicted to gain under 4 meV more in the first or 8 meV in the second, and that gain is counted. One that runs out of steps may have up to 50 meV left. The size correction (after Kumagai and Oba) uses a static permittivity of 16 to 21 by axis. Of two sites it is on the one that is lowest at a charge of −1, by 0.17 eV in PBEsol. Its other charges were started only there, and on another site its levels may differ.", "Aligned by the mean electrostatic potential, HSE06's valence-band top lies 0.71 eV below r²SCAN's, and its conduction-band bottom 0.43 eV above r²SCAN's, whose gap is 4.01 eV with the supercell's settings. Unless it is said below, a deep level stays put while those edges move, so its depth changes by that edge's shift.", "The formation energies and levels are from single points in our DFT code with r²SCAN, at the same k-point, on the structures that VASP relaxed: the perfect cell's and the defect's at charges of +3, +2, +1, 0, −1, −2 and −3. The elements' energies are our DFT code's too, as the chemical potentials are. The structures, the spins, the orbitals that decide which states count and the relaxation that follows a capture are VASP's. So are r²SCAN's own gap and band edges above, and the energy by which the perfect crystal traps a carrier, which therefore compares only roughly with the energies here.", "At a charge of −1, with four unpaired electrons and 92% of the atoms' spin on one Fe, it has 6 O at 2.03 to 2.29 Å, where Sc had 6 O at 2.08 to 2.16 Å. At a charge of 0, with five unpaired electrons and 85% of the atoms' spin on one Fe, it has 6 O at 2.00 to 2.14 Å, where Sc had 6 O at 2.08 to 2.16 Å. At a charge of +1, with four unpaired electrons and 88% of the atoms' spin on one Fe, it has 6 O at 1.86 to 2.15 Å, where Sc had 6 O at 2.08 to 2.16 Å. At a charge of +2, with three unpaired electrons and 91% of the atoms' spin on one Fe, it has 6 O at 1.88 to 1.94 Å, where Sc had 6 O at 2.08 to 2.16 Å.", "At a charge of −1 the defect can capture a hole from the valence-band top, which frees 3.35 eV. The atoms then move, by 1.6 amu^½ Å in mass-weighted distance, and give 0.98 eV to phonons, so the emission peaks at 2.37 eV. Of that relaxation, 0.35 eV is the correction for the cell's size, mostly for the ions' polarisation beyond it. The motion and its forces are only those within the cell. By the forces that set off that motion, the phonons' mean energy is 59 meV, and so the Huang–Rhys factor is 17. That makes the band 0.57 eV wide at half its height in the cold, and 0.63 eV at 300 K. The two states' parabolas cross 1.4 eV up, which is the classical barrier to capture without light. Any error in HSE06's gap passes into these energies. Stiff modes rule the phonons' mean energy, so the Huang–Rhys factor is a lower bound. This isn't the light of a transition within Fe's own d or f shells, which wasn't calculated. The hole is taken from its band's edge, though by this method it first traps itself in this crystal, by 0.41 eV, which would lower the zero-phonon line by as much. In our tests in GaN, this method's emission peaks were 0.15 to 0.9 eV too low.", "At a charge of −3 at least one starting structure didn't settle, or rearranged the whole cell, and is left out. Where Fe has a partly filled d or f shell, its levels are less sure, since r²SCAN misplaces such a shell. At a charge of −3 a state with four unpaired electrons lay lowest in PBEsol, but had some of its charge in a band. So the one that was kept, with two unpaired electrons, may be an excited state, and that charge more stable than it seems.", "With the Fermi level at the valence-band top, the formation energy is −0.37 eV at a charge of +3. By these runs that charge is never stable, and in a larger cell the defect may not keep it.", "O₂ is taken as no richer than at 1000 K and 1 bar, and all else is at 0 K. With the Fermi level less than 0.97 eV above the valence-band top, or less than 1.20 eV below the conduction-band bottom, its energy is below zero, so it would form until it had pushed the Fermi level back.", "Only the nearest neighbours are listed, so longer bonds may be left out. HSE06 often makes so wide a gap too narrow, by a few tenths of an eV or, in the widest, by over 2 eV, so levels may lie further from one edge or both than is given, and one just inside the true gap may be missed. The edges' error also passes into the formation energies of charged states, and of those with a shallow or localised carrier.", "The remaining notes are on the crystal's structure and ground state.", "Only estimates put some other structures of this formula higher, so one may still be lower. They rest partly on a stored DFT result in ABINIT's r²SCAN, shifted by a fit to the scale of our DFT code's r²SCAN, and partly on a structure that a learned potential relaxed, and DFT didn't."]}, "run_times": {"this_property": ["Our DFT code, r²SCAN single point (28 atoms, 24 k-points): 12 s on 4 vCPUs (AMD EPYC).", "Our DFT code, HSE06 single point with band energies (28 atoms, 24 k-points, bands at 1 k-point): 1.9 min on 16 vCPUs (AMD EPYC).", "Our DFT code, r²SCAN single point with band energies (28 atoms, 81 k-points, bands at 4 k-points): 7 s on 16 vCPUs (AMD EPYC).", "Our DFT code, r²SCAN DFPT Γ-point phonons, permittivity and Born charges with their ground state (28 atoms, 24 k-points, further k-points of its own for the field's response): 60 s on 16 vCPUs (AMD EPYC).", "pydefect, finite-size charge corrections, 44 runs: 2 to 4 s each on 4 vCPUs, summing to 1.8 min.", "Our DFT code, r²SCAN single point, 8 runs (84 atoms, 1 k-point): from 68 s to 3.5 min (spin-polarised, charged cell) on 4 vCPUs (Intel Xeon), summing to 18 min.", "Its runs, timed or not, include those on the perfect crystal, and any on an element, but not those behind its hull of competing phases."]}}